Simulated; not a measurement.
{"formula": "NaNiPdO4", "space_group": "Imma", "property": "effective masses", "method": {"name": "r²SCAN+U without spin–orbit coupling or phonons, as the bare bands' conductivity masses, averaged over each edge's carriers at 300 K", "program": "The DFT code and BoltzTraP2 26.3.1", "known_error": "We have no test on magnets, whose masses depend strongly on the functional and the U."}, "notes": ["A carrier's mass is the harmonic mean over directions.", "The distance to the next band is the least at one k-point, among the states within 0.1 eV of the edge.", "A density-of-states mass is that of one band with both spins which would hold as many carriers.", "The moments are held in their order, which a real crystal may have lost at 300 K. Another order, even of nearly the same energy, can halve or double a heavy mass.", "These masses can depend strongly on the U, and with the same U two codes differed by a quarter in one of our tests. Real carriers in such a crystal may hop as small polarons, which are left out.", "Coordinates of k are in the reciprocal axes of the conventional cell.", "The remaining notes are on the crystal's structure and ground state.", "In our tests on oxides, the gap in r²SCAN with a U missed measured ones by 0.5 eV on average, and was about as often too wide as too narrow.", "r²SCAN+U can choose the wrong magnetic order, or give one to a crystal that really has none."], "caution": "Some of these results are doubtful; see the notes after them.", "structure": {"cell": {"a": 5.811, "b": 6.185, "c": 8.839}, "sites": [["Na", "4e", 0, 0.25, 0.6478], ["Ni", "4c", 0.25, 0.25, 0.25], ["Pd", "4a", 0, 0, 0], ["O", "8h", 0, 0.0494, 0.2248], ["O", "8i", 0.2202, 0.25, 0.0108]], "relaxed_in": "r²SCAN+U (U = 2.4 eV on Ni)", "starting_structure": "a calculated one from the Alexandria database"}, "values": {"electron_mass_mₑ": 3.0, "electron_masses_by_direction_mₑ": {"along a": 1.4, "along b": 5.1, "along c": 9.7}, "electron_density_of_states_mass_mₑ": 5.3, "effective_density_of_conduction_states_at_300_K_per_cm3": 3.1e+20, "conduction_bottom_at": "near k = (0.49, 0.35, 0.51)", "distance_to_the_next_conduction_band_of_its_spin_eV": 0.0, "distance_to_the_conduction_bottom_of_the_other_spin_eV": 0.97, "hole_mass_mₑ": 2.8, "hole_masses_by_direction_mₑ": {"along b": 2.0, "along c": 2.6, "along a": 5.3}, "hole_density_of_states_mass_mₑ": 3.6, "effective_density_of_valence_states_at_300_K_per_cm3": 1.7e+20, "valence_top_at": "Γ", "distance_to_the_next_valence_band_of_its_spin_eV": 0.0, "distance_to_the_valence_top_of_the_other_spin_eV": 0.52}, "ground_state": {"method": "r²SCAN+U", "program": "dft", "energy_above_hull_meV_per_atom": 42, "magnetic_order": "ferromagnetic", "kind_of_order_is_decided_in_this_method": false}, "notes_on_the_results": {"notes": ["Two bands of one spin meet at the valence top, to within 5 meV.", "HSE06 puts the conduction bottom at zone-boundary point k = (0.5, 0.5, 0), so the electrons' masses may differ from these.", "The gap of these bands, 0.35 eV, is well under HSE06's, 1.91, but HSE06 can overstate the gaps of such compounds, so either may be the nearer.", "The real crystal may be a metal, without these band edges.", "The remaining notes are on the crystal's structure and ground state.", "The magnetic order is undecided, since the lowest states are too close to rank with confidence.", "The gap depends on the order: in r²SCAN+U and on the same k-points, another state, with opposed spins and no net moment, has a gap that is 0.19 eV wider."]}, "run_times": {"this_property": ["r²SCAN+U single point with band energies, 7 runs (14 atoms, 320 k-points, spin-polarised): from 5 s (bands at 1 k-point) to 39 s (bands at 264 k-points) on 16 vCPUs, summing to 2.8 min.", "BoltzTraP2, band interpolation and Boltzmann transport (14 atoms, 4 bands, 683 irreducible k-points): 51 s on 4 vCPUs (AMD EPYC).", "Together these used 48 vCPU-minutes."]}}